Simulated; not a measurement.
{"material": "Ru(0001) on IrO₂(101) (rutile structure)", "family": "metal films on ceramics with which they would react", "design": {"metal": "Ru(0001)", "substrate": "IrO2(101)"}, "interface": "Ru(0001) on IrO₂(101) (rutile structure)", "metal_structure": "hcp", "model": "A clean film on a clean face, at 0 K. It is strained to a common cell with at least six of its atoms to a layer, and never to a smaller one or a multiple of that, even where the two lattices match, so it usually meets the face at many different sites. The work of adhesion is the work to part them, or twice the metal's surface energy if that is less. The contact angle follows from it by the Young–Dupré equation.", "method": "r²SCAN+rVV10 with PAW at 450 eV, in the DFT code. The learned potential PET-MAD searched for the face's reconstruction and the film's placing, and DFT relaxed the lowest that it found, with the ceramic's lower half held and the film's outer layers rigid. There is no dipole correction. Each material's crystal and surface energy, and an insulator's band edges, were calculated once beforehand, and aren't among this design's timed runs.", "check_against_measurements": {"summary": "This method failed its check. On 45 pairs that would react, changes in the work of adhesion were 1.3 J/m² from those of liquid drops, mostly read at second hand, where 0.45 was allowed and predicting none gives 0.94. Under half of the large changes had the right sign. The drops' works were divided by 0.78, for temperature. A real drop lies on the products of its reaction, while this film lies on the unreacted crystal. The angle was not scored, and the height and any barrier are unchecked.", "properties": {}}, "known_limit": "There is no Hubbard U, and no spin unless the metal is a magnet, so the oxide's metal ions at the cut face may be poorly described.", "work_of_adhesion_J_per_m2": 3.44, "work_to_part_J_per_m2": 3.44, "work_to_part_before_sides_relax_J_per_m2": 4.31, "work_to_part_by_PET_MAD_J_per_m2": 3.0, "given_back_as_sides_relax_J_per_m2": {"film": 0.2, "ceramic": 0.66}, "contact_angle_degrees": 87, "metal_surface_energy_J_per_m2": 3.24, "ceramic_surface_energy_mean_of_both_faces_J_per_m2": 2.29, "first_layer_above_highest_ceramic_atom_angstrom": 1.64, "first_layer_to_nearest_ceramic_atom": {"Ru–O": {"least_angstrom": 1.94, "mean_angstrom": 2.26, "film_atoms": 15, "film_atoms_near_the_least": 11, "near_means_within_angstrom": 0.35}, "Ru–Ir": {"least_angstrom": 2.57, "mean_angstrom": 2.85, "film_atoms": 15, "film_atoms_near_the_least": 10, "near_means_within_angstrom": 0.35}}, "in_the_top_angstrom_of_a_cell_of_the_bare_face": "2 O and 2 Ir", "area_angstrom2": 98.0, "film_principal_strains": [0.0493, -0.0107], "angle_as_laid_between_film_shortest_in_plane_bond_and_face_shortest_repeat_degrees": 7.7, "k_mesh": [4, 2, 1], "crystals": ["IrO₂ is indexed in P42/mnm, with a = 4.473 Å, c = 3.159 Å, as DFT relaxed it. It started from the Crystallography Open Database's entry 2101854, which PET-MAD relaxed first."], "structure_relaxed_by_PET_MAD": {"cell_angstrom": [[-5.476, 4.473, 0.0], [-10.952, -8.946, 0.0], [0.0, 0.0, 28.29]], "elements": ["O", "O", "O", "O", "O", "O", "O", "O", "Ir", "Ir", "Ir", "Ir", "Ir", "Ir", "Ir", "Ir", "O", "O", "O", "O", "O", "O", "O", "O", "O", "O", "O", "O", "O", "O", "O", "O", "Ir", "Ir", "Ir", "Ir", "Ir", "Ir", "Ir", "Ir", "O", "O", "O", "O", "O", "O", "O", "O", "O", "O", "O", "O", "O", "O", "O", "O", "Ir", "Ir", "Ir", "Ir", "Ir", "Ir", "Ir", "Ir", "O", "O", "O", "O", "O", "O", "O", "O", "O", "O", "O", "O", "O", "O", "O", "O", "Ir", "Ir", "Ir", "Ir", "Ir", "Ir", "Ir", "Ir", "O", "O", "O", "O", "O", "O", "O", "O", "Ru", "Ru", "Ru", "Ru", "Ru", "Ru", "Ru", "Ru", "Ru", "Ru", "Ru", "Ru", "Ru", "Ru", "Ru", "Ru", "Ru", "Ru", "Ru", "Ru", "Ru", "Ru", "Ru", "Ru", "Ru", "Ru", "Ru", "Ru", "Ru", "Ru", "Ru", "Ru", "Ru", "Ru", "Ru", "Ru", "Ru", "Ru", "Ru", "Ru", "Ru", "Ru", "Ru", "Ru", "Ru", "Ru", "Ru", "Ru", "Ru", "Ru", "Ru", "Ru", "Ru", "Ru", "Ru", "Ru", "Ru", "Ru", "Ru", "Ru"], "positions_angstrom": [[-10.267, -1.358, 5.5], [-10.267, -5.831, 5.5], [-4.79, 3.115, 5.5], [-4.79, -1.358, 5.5], [-7.529, -0.879, 5.5], [-7.529, -5.352, 5.5], [-13.005, -5.352, 5.5], [-2.052, -0.879, 5.5], [-9.053, -4.578, 6.265], [-14.53, -4.578, 6.265], [-3.577, -0.105, 6.265], [-9.053, -0.105, 6.265], [-6.315, -2.132, 6.265], [-11.792, -2.132, 6.265], [-11.792, -6.605, 6.265], [-6.315, 2.341, 6.265], [-7.952, -3.113, 7.021], [-13.428, -3.113, 7.021], [-2.476, 1.36, 7.021], [-7.952, 1.36, 7.021], [-10.69, -3.597, 7.021], [-10.69, -8.07, 7.021], [-5.214, 0.876, 7.021], [-5.214, -3.597, 7.021], [-6.599, -1.388, 8.056], [-12.076, -1.388, 8.056], [-12.076, -5.862, 8.056], [-6.599, 3.085, 8.056], [-9.337, -0.848, 8.056], [-9.337, -5.322, 8.056], [-14.814, -5.322, 8.056], [-3.861, -0.848, 8.056], [-10.944, -4.452, 8.81], [-10.944, -8.925, 8.81], [-5.468, 0.021, 8.81], [-5.468, -4.452, 8.81], [-8.206, -2.258, 8.81], [-13.682, -2.258, 8.81], [-2.73, 2.215, 8.81], [-8.206, 2.215, 8.81], [-9.815, -3.092, 9.618], [-9.815, -7.565, 9.618], [-4.339, 1.381, 9.618], [-4.339, -3.092, 9.618], [-7.077, -3.618, 9.618], [-12.554, -3.618, 9.618], [-1.601, 0.856, 9.618], [-7.077, 0.856, 9.618], [-8.395, -1.402, 10.615], [-8.418, -5.863, 10.615], [-13.885, -5.86, 10.611], [-2.93, -1.401, 10.624], [-5.648, -0.856, 10.618], [-11.145, -0.841, 10.623], [-11.158, -5.318, 10.614], [-5.673, 3.641, 10.617], [-7.291, -4.468, 11.416], [-12.773, -4.462, 11.402], [-1.823, 0.009, 11.414], [-7.263, -0.017, 11.409], [-10.019, -2.243, 11.404], [-10.041, -6.702, 11.42], [-4.55, 2.249, 11.401], [-4.544, -2.26, 11.423], [-6.167, -3.082, 12.215], [-11.65, -3.079, 12.147], [-11.67, -7.527, 12.191], [-6.19, 1.434, 12.148], [-8.918, -3.643, 12.148], [-14.413, -3.636, 12.176], [-3.453, 0.835, 12.175], [-8.916, 0.774, 12.179], [-10.182, -1.449, 13.252], [-10.266, -5.872, 13.252], [-4.736, 3.095, 13.218], [-4.731, -1.422, 13.23], [-7.4, -0.876, 13.238], [-7.508, -5.327, 13.216], [-12.998, -5.293, 13.215], [-2.01, -0.778, 13.241], [-9.104, -4.535, 14.042], [-14.591, -4.494, 14.09], [-3.669, -0.033, 14.05], [-9.003, -0.099, 14.051], [-6.287, -2.205, 14.144], [-11.844, -2.182, 14.032], [-11.928, -6.67, 14.054], [-6.35, 2.317, 14.005], [-7.974, -3.106, 14.824], [-13.535, -2.974, 14.648], [-2.581, 1.43, 14.85], [-7.995, 1.48, 14.594], [-10.633, -3.516, 14.85], [-10.811, -8.155, 14.85], [-5.263, 0.881, 14.693], [-5.208, -3.788, 14.696], [-19.023, -4.331, 16.436], [-16.46, -5.208, 16.242], [-19.02, -1.451, 16.221], [-21.072, -5.937, 16.367], [-18.559, -6.903, 16.426], [-21.555, -3.348, 16.602], [-23.332, -7.849, 16.516], [-20.828, -8.631, 16.476], [-23.691, -5.138, 16.39], [-25.432, -9.614, 16.518], [-22.892, -10.479, 16.502], [-25.824, -6.859, 16.302], [-27.485, -11.344, 16.451], [-24.913, -12.249, 16.5], [-27.917, -8.776, 16.526], [-20.461, -4.565, 18.544], [-17.86, -5.425, 18.497], [-20.763, -1.802, 18.459], [-22.649, -6.321, 18.516], [-20.115, -7.206, 18.509], [-23.091, -3.677, 18.527], [-24.85, -8.105, 18.528], [-22.272, -9.026, 18.573], [-25.201, -5.449, 18.497], [-27.0, -9.936, 18.567], [-24.432, -10.824, 18.575], [-27.342, -7.209, 18.525], [-18.206, -2.744, 18.496], [-26.624, -12.635, 18.544], [-29.585, -9.073, 18.521], [-18.877, -4.23, 20.662], [-16.322, -5.125, 20.662], [-19.242, -1.546, 20.662], [-21.068, -6.019, 20.662], [-18.512, -6.914, 20.662], [-21.433, -3.335, 20.662], [-23.258, -7.808, 20.662], [-20.703, -8.703, 20.662], [-23.623, -5.125, 20.662], [-25.449, -9.598, 20.662], [-22.893, -10.492, 20.662], [-25.814, -6.914, 20.662], [-27.639, -11.387, 20.662], [-25.084, -12.282, 20.662], [-28.004, -8.703, 20.662], [-20.459, -4.528, 22.79], [-17.904, -5.423, 22.79], [-20.824, -1.844, 22.79], [-22.65, -6.318, 22.79], [-20.094, -7.212, 22.79], [-23.015, -3.634, 22.79], [-24.84, -8.107, 22.79], [-22.285, -9.001, 22.79], [-25.205, -5.423, 22.79], [-27.031, -9.896, 22.79], [-24.475, -10.791, 22.79], [-27.396, -7.212, 22.79], [-18.269, -2.739, 22.79], [-26.666, -12.58, 22.79], [-29.586, -9.001, 22.79]]}, "structure_relaxed_by_DFT": {"cell_angstrom": [[-5.476, 4.473, 0.0], [-10.952, -8.946, 0.0], [0.0, 0.0, 28.29]], "elements": ["O", "O", "O", "O", "O", "O", "O", "O", "Ir", "Ir", "Ir", "Ir", "Ir", "Ir", "Ir", "Ir", "O", "O", "O", "O", "O", "O", "O", "O", "O", "O", "O", "O", "O", "O", "O", "O", "Ir", "Ir", "Ir", "Ir", "Ir", "Ir", "Ir", "Ir", "O", "O", "O", "O", "O", "O", "O", "O", "O", "O", "O", "O", "O", "O", "O", "O", "Ir", "Ir", "Ir", "Ir", "Ir", "Ir", "Ir", "Ir", "O", "O", "O", "O", "O", "O", "O", "O", "O", "O", "O", "O", "O", "O", "O", "O", "Ir", "Ir", "Ir", "Ir", "Ir", "Ir", "Ir", "Ir", "O", "O", "O", "O", "O", "O", "O", "O", "Ru", "Ru", "Ru", "Ru", "Ru", "Ru", "Ru", "Ru", "Ru", "Ru", "Ru", "Ru", "Ru", "Ru", "Ru", "Ru", "Ru", "Ru", "Ru", "Ru", "Ru", "Ru", "Ru", "Ru", "Ru", "Ru", "Ru", "Ru", "Ru", "Ru", "Ru", "Ru", "Ru", "Ru", "Ru", "Ru", "Ru", "Ru", "Ru", "Ru", "Ru", "Ru", "Ru", "Ru", "Ru", "Ru", "Ru", "Ru", "Ru", "Ru", "Ru", "Ru", "Ru", "Ru", "Ru", "Ru", "Ru", "Ru", "Ru", "Ru"], "positions_angstrom": [[-10.267, -1.358, 5.5], [-10.267, -5.831, 5.5], [-4.79, 3.115, 5.5], [-4.79, -1.358, 5.5], [-7.529, -0.879, 5.5], [-7.529, -5.352, 5.5], [-13.005, -5.352, 5.5], [-2.052, -0.879, 5.5], [-9.053, -4.578, 6.265], [-14.53, -4.578, 6.265], [-3.577, -0.105, 6.265], [-9.053, -0.105, 6.265], [-6.315, -2.132, 6.265], [-11.792, -2.132, 6.265], [-11.792, -6.605, 6.265], [-6.315, 2.341, 6.265], [-7.952, -3.113, 7.021], [-13.428, -3.113, 7.021], [-2.476, 1.36, 7.021], [-7.952, 1.36, 7.021], [-10.69, -3.597, 7.021], [-10.69, -8.07, 7.021], [-5.214, 0.876, 7.021], [-5.214, -3.597, 7.021], [-6.599, -1.388, 8.056], [-12.076, -1.388, 8.056], [-12.076, -5.862, 8.056], [-6.599, 3.085, 8.056], [-9.337, -0.848, 8.056], [-9.337, -5.322, 8.056], [-14.814, -5.322, 8.056], [-3.861, -0.848, 8.056], [-10.944, -4.452, 8.81], [-10.944, -8.925, 8.81], [-5.468, 0.021, 8.81], [-5.468, -4.452, 8.81], [-8.206, -2.258, 8.81], [-13.682, -2.258, 8.81], [-2.73, 2.215, 8.81], [-8.206, 2.215, 8.81], [-9.815, -3.092, 9.618], [-9.815, -7.565, 9.618], [-4.339, 1.381, 9.618], [-4.339, -3.092, 9.618], [-7.077, -3.618, 9.618], [-12.554, -3.618, 9.618], [-1.601, 0.856, 9.618], [-7.077, 0.856, 9.618], [-8.402, -1.402, 10.608], [-8.413, -5.862, 10.615], [-13.882, -5.864, 10.611], [-2.927, -1.404, 10.612], [-5.65, -0.853, 10.61], [-11.152, -0.837, 10.619], [-11.153, -5.308, 10.61], [-5.667, 3.644, 10.609], [-7.294, -4.455, 11.411], [-12.765, -4.457, 11.395], [-1.819, 0.004, 11.404], [-7.266, -0.023, 11.391], [-10.028, -2.24, 11.403], [-10.037, -6.702, 11.413], [-4.546, 2.246, 11.385], [-4.542, -2.255, 11.406], [-6.162, -3.083, 12.193], [-11.652, -3.073, 12.136], [-11.673, -7.526, 12.168], [-6.182, 1.415, 12.128], [-8.912, -3.618, 12.144], [-14.405, -3.63, 12.16], [-3.457, 0.824, 12.154], [-8.91, 0.785, 12.133], [-10.213, -1.422, 13.238], [-10.268, -5.874, 13.229], [-4.742, 3.089, 13.178], [-4.733, -1.424, 13.202], [-7.448, -0.88, 13.198], [-7.506, -5.277, 13.226], [-12.986, -5.274, 13.203], [-2.006, -0.795, 13.213], [-9.132, -4.524, 14.044], [-14.607, -4.495, 14.037], [-3.662, -0.034, 14.015], [-9.04, -0.043, 13.986], [-6.319, -2.196, 14.097], [-11.876, -2.166, 14.047], [-11.925, -6.68, 14.022], [-6.342, 2.296, 13.962], [-8.017, -3.048, 14.821], [-13.549, -3.001, 14.675], [-2.577, 1.426, 14.82], [-7.921, 1.419, 14.642], [-10.735, -3.579, 14.813], [-10.819, -8.161, 14.828], [-5.252, 0.87, 14.677], [-5.104, -3.629, 14.73], [-19.023, -4.338, 16.434], [-16.441, -5.196, 16.287], [-19.15, -1.509, 16.284], [-21.077, -5.962, 16.439], [-18.618, -6.954, 16.492], [-21.546, -3.346, 16.598], [-23.385, -7.879, 16.54], [-20.883, -8.626, 16.517], [-23.69, -5.14, 16.441], [-25.456, -9.635, 16.538], [-22.926, -10.482, 16.542], [-25.884, -6.91, 16.373], [-27.539, -11.35, 16.466], [-24.965, -12.258, 16.534], [-27.982, -8.791, 16.522], [-20.478, -4.564, 18.544], [-17.891, -5.435, 18.505], [-20.803, -1.825, 18.494], [-22.681, -6.338, 18.529], [-20.139, -7.222, 18.55], [-23.09, -3.681, 18.551], [-24.887, -8.131, 18.561], [-22.307, -9.047, 18.589], [-25.232, -5.46, 18.522], [-27.04, -9.946, 18.56], [-24.476, -10.831, 18.59], [-27.406, -7.243, 18.559], [-18.249, -2.749, 18.52], [-26.692, -12.648, 18.568], [-29.62, -9.075, 18.542], [-18.913, -4.244, 20.639], [-16.358, -5.138, 20.639], [-19.278, -1.56, 20.639], [-21.104, -6.033, 20.639], [-18.548, -6.928, 20.639], [-21.469, -3.349, 20.639], [-23.294, -7.822, 20.639], [-20.739, -8.717, 20.639], [-23.659, -5.138, 20.639], [-25.485, -9.611, 20.639], [-22.929, -10.506, 20.639], [-25.85, -6.928, 20.639], [-27.675, -11.401, 20.639], [-25.12, -12.295, 20.639], [-28.04, -8.717, 20.639], [-20.495, -4.542, 22.766], [-17.94, -5.436, 22.766], [-20.86, -1.858, 22.766], [-22.686, -6.331, 22.766], [-20.13, -7.226, 22.766], [-23.051, -3.647, 22.766], [-24.876, -8.12, 22.766], [-22.32, -9.015, 22.766], [-25.241, -5.436, 22.766], [-27.067, -9.91, 22.766], [-24.511, -10.804, 22.766], [-27.432, -7.226, 22.766], [-18.305, -2.753, 22.766], [-26.702, -12.594, 22.766], [-29.622, -9.015, 22.766]]}, "notes_on_the_results": {"warnings": ["By PET-MAD's energies of known phases, these two would react, by 0.18 eV an atom. This is their contact before any new phase has grown."]}, "run_times": ["search of a film's placings with PET-MAD (156 atoms): 90 s on 16 vCPUs (Intel Xeon).", "r²SCAN+rVV10 relaxation of a slab, 5 runs (60 to 156 atoms): 40 to 914 s each on 16 vCPUs (AMD EPYC, Intel Xeon)."]}